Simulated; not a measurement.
{"series": "Responses to fields and strains: ZrO2 with 1 Al on cation sites and 1 X on anion sites, in a cell of 32 formula units, stress-free", "what_changes": "the element X", "about": "These values are gathered from the members' own records, and the series may have further members that aren't given here. A pair of members is compared in the methods that have both. The methods disagree on it if two put it in opposite orders, each by more than any stated margin, and it's otherwise too close to tell if one is within that margin. Signs are counted likewise. A percentage is null where the mean size is within the margin. Agreement between methods doesn't show that they're right.", "quantities": [{"quantity": "the polar phase's mean static permittivity", "methods_and_checks": ["DFT, for one domain at 0 K, from structures that the learned potential PET-MAD proposed. Each functional has its own relaxations. Against measurements, the static permittivity of stress-free cells in r²SCAN+rVV10 had errors of −31 to +145% (8 values) in HfO2 and its alloys and −11 to +27% (6 values) in ZrO2 and its alloys."], "members": [{"member": "F", "r²SCAN+rVV10": 24.8, "r²SCAN": 25.6, "PBEsol": 26.1, "LDA": 24.3, "HSE06": 24.7}, {"member": "Cl", "r²SCAN+rVV10": 25.4, "r²SCAN": 26.3, "PBEsol": 26.7, "LDA": 24.9, "HSE06": 25.3}, {"member": "H", "r²SCAN+rVV10": 25.0, "r²SCAN": 25.8, "PBEsol": 26.3, "LDA": 24.5, "HSE06": 24.8}], "agreement": {"margin": 0.2, "all methods": {"on_each_member's_sign": {"agree": 3, "disagree": 0}, "on_each_pair's_order": {"agree": 2, "disagree": 0, "too_close_to_tell": 1}}, "r²SCAN against r²SCAN+rVV10": {"on_each_member's_sign": {"agree": 3, "disagree": 0}, "on_each_pair's_order": {"agree": 2, "disagree": 0, "too_close_to_tell": 1}, "mean_difference": 0.833, "mean_absolute_difference_as_percent_of_the_mean_size": 3.3, "mean_absolute_difference_in_changes_between_members_as_percent_of_their_mean_size": 16.7}, "PBEsol against r²SCAN+rVV10": {"on_each_member's_sign": {"agree": 3, "disagree": 0}, "on_each_pair's_order": {"agree": 2, "disagree": 0, "too_close_to_tell": 1}, "mean_difference": 1.3, "mean_absolute_difference_as_percent_of_the_mean_size": 5.2, "mean_absolute_difference_in_changes_between_members_as_percent_of_their_mean_size": 0.0}, "LDA against r²SCAN+rVV10": {"on_each_member's_sign": {"agree": 3, "disagree": 0}, "on_each_pair's_order": {"agree": 2, "disagree": 0, "too_close_to_tell": 1}, "mean_difference": -0.5, "mean_absolute_difference_as_percent_of_the_mean_size": 2.0, "mean_absolute_difference_in_changes_between_members_as_percent_of_their_mean_size": 0.0}, "HSE06 against r²SCAN+rVV10": {"on_each_member's_sign": {"agree": 3, "disagree": 0}, "on_each_pair's_order": {"agree": 2, "disagree": 0, "too_close_to_tell": 1}, "mean_difference": -0.133, "mean_absolute_difference_as_percent_of_the_mean_size": 0.5, "mean_absolute_difference_in_changes_between_members_as_percent_of_their_mean_size": 16.7}}}, {"quantity": "the polar phase's e33, in C/m²", "methods_and_checks": ["DFT, for one domain at 0 K, from structures that the learned potential PET-MAD proposed. Each functional has its own relaxations. Signs are for an axis along the polarisation, as counted from the fluorite structure. This quantity wasn't checked against measurements in HfO2 or ZrO2."], "members": [{"member": "F", "r²SCAN+rVV10": -1.65, "r²SCAN": -1.48, "PBEsol": -1.55, "LDA": -1.77, "HSE06": -1.41}, {"member": "Cl", "r²SCAN+rVV10": -1.82, "r²SCAN": -1.68, "PBEsol": -1.74, "LDA": -1.93, "HSE06": -1.64}, {"member": "H", "r²SCAN+rVV10": -1.82, "r²SCAN": -1.65, "PBEsol": -1.73, "LDA": -1.94, "HSE06": -1.57}], "agreement": {"margin": 0.015, "all methods": {"on_each_member's_sign": {"agree": 3, "disagree": 0}, "on_each_pair's_order": {"agree": 2, "disagree": 0, "too_close_to_tell": 1}}, "r²SCAN against r²SCAN+rVV10": {"on_each_member's_sign": {"agree": 3, "disagree": 0}, "on_each_pair's_order": {"agree": 2, "disagree": 0, "too_close_to_tell": 1}, "mean_difference": 0.16, "mean_absolute_difference_as_percent_of_the_mean_size": 9.1, "mean_absolute_difference_in_changes_between_members_as_percent_of_their_mean_size": 17.6}, "PBEsol against r²SCAN+rVV10": {"on_each_member's_sign": {"agree": 3, "disagree": 0}, "on_each_pair's_order": {"agree": 2, "disagree": 0, "too_close_to_tell": 1}, "mean_difference": 0.09, "mean_absolute_difference_as_percent_of_the_mean_size": 5.1, "mean_absolute_difference_in_changes_between_members_as_percent_of_their_mean_size": 11.8}, "LDA against r²SCAN+rVV10": {"on_each_member's_sign": {"agree": 3, "disagree": 0}, "on_each_pair's_order": {"agree": 2, "disagree": 0, "too_close_to_tell": 1}, "mean_difference": -0.117, "mean_absolute_difference_as_percent_of_the_mean_size": 6.6, "mean_absolute_difference_in_changes_between_members_as_percent_of_their_mean_size": 5.9}, "HSE06 against r²SCAN+rVV10": {"on_each_member's_sign": {"agree": 3, "disagree": 0}, "on_each_pair's_order": {"agree": 2, "disagree": 0, "too_close_to_tell": 1}, "mean_difference": 0.223, "mean_absolute_difference_as_percent_of_the_mean_size": 12.7, "mean_absolute_difference_in_changes_between_members_as_percent_of_their_mean_size": 41.2}}}, {"quantity": "the polar phase's d33 with its plane clamped, in pm/V", "methods_and_checks": ["DFT, for one domain at 0 K, from structures that the learned potential PET-MAD proposed. Each functional has its own relaxations. Signs are for an axis along the polarisation, as counted from the fluorite structure. This quantity wasn't checked against measurements in HfO2 or ZrO2."], "members": [{"member": "F", "r²SCAN+rVV10": -4.4, "r²SCAN": -3.91, "PBEsol": -4.28, "LDA": -4.74, "HSE06": -3.59}, {"member": "Cl", "r²SCAN+rVV10": -4.97, "r²SCAN": -4.56, "PBEsol": -4.9, "LDA": -5.27, "HSE06": -4.32}, {"member": "H", "r²SCAN+rVV10": -4.97, "r²SCAN": -4.44, "PBEsol": -4.89, "LDA": -5.37, "HSE06": -4.07}], "agreement": {"margin": 0.05, "all methods": {"on_each_member's_sign": {"agree": 3, "disagree": 0}, "on_each_pair's_order": {"agree": 2, "disagree": 1}}, "r²SCAN against r²SCAN+rVV10": {"on_each_member's_sign": {"agree": 3, "disagree": 0}, "on_each_pair's_order": {"agree": 2, "disagree": 0, "too_close_to_tell": 1}, "mean_difference": 0.477, "mean_absolute_difference_as_percent_of_the_mean_size": 10.0, "mean_absolute_difference_in_changes_between_members_as_percent_of_their_mean_size": 21.1}, "PBEsol against r²SCAN+rVV10": {"on_each_member's_sign": {"agree": 3, "disagree": 0}, "on_each_pair's_order": {"agree": 2, "disagree": 0, "too_close_to_tell": 1}, "mean_difference": 0.09, "mean_absolute_difference_as_percent_of_the_mean_size": 1.9, "mean_absolute_difference_in_changes_between_members_as_percent_of_their_mean_size": 8.8}, "LDA against r²SCAN+rVV10": {"on_each_member's_sign": {"agree": 3, "disagree": 0}, "on_each_pair's_order": {"agree": 2, "disagree": 0, "too_close_to_tell": 1}, "mean_difference": -0.347, "mean_absolute_difference_as_percent_of_the_mean_size": 7.3, "mean_absolute_difference_in_changes_between_members_as_percent_of_their_mean_size": 17.5}, "HSE06 against r²SCAN+rVV10": {"on_each_member's_sign": {"agree": 3, "disagree": 0}, "on_each_pair's_order": {"agree": 2, "disagree": 0, "too_close_to_tell": 1}, "mean_difference": 0.787, "mean_absolute_difference_as_percent_of_the_mean_size": 16.5, "mean_absolute_difference_in_changes_between_members_as_percent_of_their_mean_size": 43.9}}}, {"quantity": "the tetragonal phase's mean static permittivity", "methods_and_checks": ["DFT, for one domain at 0 K, from structures that the learned potential PET-MAD proposed. Each functional has its own relaxations. Against measurements, the static permittivity of stress-free cells in r²SCAN+rVV10 had errors of −31 to +145% (8 values) in HfO2 and its alloys and −11 to +27% (6 values) in ZrO2 and its alloys."], "members": [{"member": "F", "r²SCAN+rVV10": 45.4, "r²SCAN": 52.2, "PBEsol": 48.1, "LDA": 37.5, "HSE06": 49.0}, {"member": "Cl", "r²SCAN+rVV10": 47.9, "r²SCAN": 56.1, "PBEsol": 50.8, "LDA": 38.5, "HSE06": 53.0}, {"member": "H", "r²SCAN+rVV10": 44.5, "r²SCAN": 51.2, "PBEsol": 47.1, "LDA": 36.9, "HSE06": 47.5}], "agreement": {"margin": 0.4, "all methods": {"on_each_member's_sign": {"agree": 3, "disagree": 0}, "on_each_pair's_order": {"agree": 3, "disagree": 0}}, "r²SCAN against r²SCAN+rVV10": {"on_each_member's_sign": {"agree": 3, "disagree": 0}, "on_each_pair's_order": {"agree": 3, "disagree": 0}, "mean_difference": 7.23, "mean_absolute_difference_as_percent_of_the_mean_size": 15.7, "mean_absolute_difference_in_changes_between_members_as_percent_of_their_mean_size": 44.1}, "PBEsol against r²SCAN+rVV10": {"on_each_member's_sign": {"agree": 3, "disagree": 0}, "on_each_pair's_order": {"agree": 3, "disagree": 0}, "mean_difference": 2.73, "mean_absolute_difference_as_percent_of_the_mean_size": 6.0, "mean_absolute_difference_in_changes_between_members_as_percent_of_their_mean_size": 8.8}, "LDA against r²SCAN+rVV10": {"on_each_member's_sign": {"agree": 3, "disagree": 0}, "on_each_pair's_order": {"agree": 3, "disagree": 0}, "mean_difference": -8.3, "mean_absolute_difference_as_percent_of_the_mean_size": 18.1, "mean_absolute_difference_in_changes_between_members_as_percent_of_their_mean_size": 52.9}, "HSE06 against r²SCAN+rVV10": {"on_each_member's_sign": {"agree": 3, "disagree": 0}, "on_each_pair's_order": {"agree": 3, "disagree": 0}, "mean_difference": 3.9, "mean_absolute_difference_as_percent_of_the_mean_size": 8.5, "mean_absolute_difference_in_changes_between_members_as_percent_of_their_mean_size": 61.8}}}, {"quantity": "the monoclinic phase's mean static permittivity", "methods_and_checks": ["DFT, for one domain at 0 K, from structures that the learned potential PET-MAD proposed. Each functional has its own relaxations. Against measurements, the static permittivity of stress-free cells in r²SCAN+rVV10 had errors of −31 to +145% (8 values) in HfO2 and its alloys and −11 to +27% (6 values) in ZrO2 and its alloys."], "members": [{"member": "F", "r²SCAN+rVV10": 19.4, "r²SCAN": 19.8, "PBEsol": 20.3, "LDA": 19.2, "HSE06": 19.0}, {"member": "Cl", "r²SCAN+rVV10": 19.6, "r²SCAN": 19.9, "PBEsol": 20.4, "LDA": 19.3, "HSE06": 19.2}, {"member": "H", "r²SCAN+rVV10": 19.2, "r²SCAN": 19.5, "PBEsol": 20.0, "LDA": 19.0, "HSE06": 18.7}], "agreement": {"margin": 0.2, "all methods": {"on_each_member's_sign": {"agree": 3, "disagree": 0}, "on_each_pair's_order": {"agree": 1, "disagree": 0, "too_close_to_tell": 2}}, "r²SCAN against r²SCAN+rVV10": {"on_each_member's_sign": {"agree": 3, "disagree": 0}, "on_each_pair's_order": {"agree": 1, "disagree": 0, "too_close_to_tell": 2}, "mean_difference": 0.333, "mean_absolute_difference_as_percent_of_the_mean_size": 1.7, "mean_absolute_difference_in_changes_between_members_as_percent_of_their_mean_size": 25.0}, "PBEsol against r²SCAN+rVV10": {"on_each_member's_sign": {"agree": 3, "disagree": 0}, "on_each_pair's_order": {"agree": 1, "disagree": 0, "too_close_to_tell": 2}, "mean_difference": 0.833, "mean_absolute_difference_as_percent_of_the_mean_size": 4.3, "mean_absolute_difference_in_changes_between_members_as_percent_of_their_mean_size": 25.0}, "LDA against r²SCAN+rVV10": {"on_each_member's_sign": {"agree": 3, "disagree": 0}, "on_each_pair's_order": {"agree": 1, "disagree": 0, "too_close_to_tell": 2}, "mean_difference": -0.233, "mean_absolute_difference_as_percent_of_the_mean_size": 1.2, "mean_absolute_difference_in_changes_between_members_as_percent_of_their_mean_size": 25.0}, "HSE06 against r²SCAN+rVV10": {"on_each_member's_sign": {"agree": 3, "disagree": 0}, "on_each_pair's_order": {"agree": 1, "disagree": 0, "too_close_to_tell": 2}, "mean_difference": -0.433, "mean_absolute_difference_as_percent_of_the_mean_size": 2.2, "mean_absolute_difference_in_changes_between_members_as_percent_of_their_mean_size": 25.0}}}]}